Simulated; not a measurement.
{"formula": "InWO4Cl", "space_group": "C2/m", "property": "band gap", "method": {"name": "HSE06, without phonons or spin–orbit coupling, but for the values that name the coupling", "program": "dft"}, "notes": ["HSE06's band edges were sought on its k-mesh, at points where the ground state's bands lie at or near their edges, and where its own levels pointed to a narrower gap. So a place that symmetry doesn't fix is usually taken from those bands, and is only rough.", "The change that spin–orbit coupling makes to the gap is from HSE06 made self-consistent with it.", "Coordinates of k are in the reciprocal axes of the conventional cell."], "structure": {"cell": {"a": 9.276, "b": 7.095, "c": 9.352, "beta": 118.54}, "sites": [["In", "4i", 0.0422, 0, 0.2162], ["W", "4i", 0.3085, 0, 0.6708], ["O", "4i", 0.1294, 0, 0.6933], ["O", "4i", 0.2476, 0, 0.4595], ["O", "8j", 0.0702, 0.2979, 0.2365], ["Cl", "4i", 0.2061, 0, 0.0639]], "relaxed_in": "r²SCAN", "starting_structure": "a calculated one from the Alexandria database"}, "values": {"band_gap_eV": 5.6, "gap_type": "indirect, but nearly direct", "valence_top_at": "near k = (0.08, 0, 0.16)", "conduction_bottom_at": "zone-boundary point k = (0, 0, 0.5)", "least_direct_gap_eV": 5.61, "least_direct_gap_at": "near k = (0.03, 0, 0.36)", "band_gap_with_spin_orbit_eV": 5.58, "least_direct_gap_with_spin_orbit_eV": 5.59}, "ground_state": {"method": "r²SCAN", "program": "dft", "energy_above_hull_meV_per_atom": 13, "band_gap_eV": 4.62, "band_gap_with_spin_orbit_eV": 4.61, "magnetic_order": "none"}, "notes_on_the_results": {"notes": ["At their nearest, the two edges' k-points lie 0.24 Å⁻¹ apart."], "on_the_method": {"known_error": "In our tests on 35 oxides of early transition metals to which it gave over 4 eV, HSE06's gap was always wider than the measured one, mostly an edge of absorption, by 1.0 eV on average."}}, "run_times": {"this_property": ["HSE06 single point with band energies, 2 runs (14 atoms): 11 s (15 k-points, bands at 3 k-points) and 21 s (24 k-points, bands at 5 k-points) on 16 vCPUs (Intel Xeon).", "HSE06+SOC single point with band energies (14 atoms, 15 k-points, bands at 3 k-points): 75 s on 16 vCPUs (Intel Xeon).", "Together these used 29 vCPU-minutes."]}}